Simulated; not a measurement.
{"conductor": "CuAl2 (θ phase)", "space_group": "I4/mcm (140)", "shape": "a free-standing (100) film with both faces ending in Al that, as cut, lies 1.09 Å above the next layer, of Al", "atoms_in_the_bare_cut's_repeat": "Al16Cu6", "cover_on_the_upper_face": "O", "nominal_thickness_nm_at_r²SCAN's_lattice": 1.1, "series": ["The (100) films of CuAl2 (θ phase) with both faces ending in Al that, as cut, lies 1.09 Å above the next layer, of Al, with O on the upper face", "Covers on the 1.10 nm (100) film of CuAl2 (θ phase) with both faces ending in Al that, as cut, lies 1.09 Å above the next layer, of Al"], "about": "The ballistic conductance counts the channels that are open along the current, with the atoms at rest. It's the most that this perfect periodic structure could pass, with ideal contacts, and isn't a resistivity: a real line conducts far less once it's longer than a mean free path, and roughness can scatter its surface's states most.", "method": "Plane-wave PAW DFT in VASP, in r²SCAN, PBEsol and RPBE, at 450 eV, with the datasets O, Al and Cu, about 13 Å of vacuum and no dipole correction. The structure is r²SCAN's, and in PBEsol and RPBE it's scaled evenly to that method's own bulk volume, without being relaxed again. The self-consistent run, which gives the work function, has a Gaussian smearing of 0.06 eV, and k-points that span 60 Å or more. In its fixed potential we took the bands and their slopes at 160 k-points in r²SCAN. Our own script then continued each level linearly across its cell of that mesh, found the chemical potential at 300 K, and averaged the number of open channels over the electrons' energies. The bulk's values are calculated likewise, along the same direction. The nominal thickness is that of a layer that holds the conductor's atoms at the bulk's mean volume for an atom. The adsorption energy is over the bare film and half of a molecule of O2, at 0 K and with no zero-point energy, so a negative one binds. 1 fΩ m² is 10⁻¹⁵ Ω m², and one quantum is 77.5 µS.", "structure_found_by": "It's a flat cut through the crystal. It keeps r²SCAN's bulk lattice along its plane, in the shortest repeat. PBEsol relaxed all its atoms, both as cut and from a shaken start with no symmetry. The shaken one ended no lower, to within 7 meV, so r²SCAN then relaxed the other. Longer repeats and other packings weren't searched, so it needn't be the lowest form, and a real film might reconstruct or break up. One O atom in each repeat was then set on the upper face at 6 places in turn, and the whole film was shaken and relaxed in PBEsol. Those ended up to 0.40 eV apart, and r²SCAN relaxed the lowest, in any symmetry that it nearly had and that cost it no energy. It did the same for the next that was over 0.02 eV higher, and this is the lower of the two. Other coverages, other orders and starts beneath the face weren't tried. The cover has one atom in each repeat of the bare film, or 3.5 per nm². It's perfectly ordered, so it changes the bands but scatters nothing. Its atoms lie 4.8 Å apart, in rows that are 6.0 Å apart and run at 0° to [001] and 90° to [010]. r²SCAN's relaxation has 0.1 eV of smearing, and k-points that span 40 Å or more. With those it also tried a start with parallel moments and one with mixed signs. No moment of 0.1 μB stayed that lowers the cell by 3 meV, so the final runs start with no spin.", "tests": "Our sums gave free electrons' exact conductance within 1% in one, two and three dimensions, but they can miscount at a node or a small gap, usually upwards, unless the mesh there is very fine. Several metals' bulk conductances are within about 1% of those that a second code, our DFT code, gave by another method, and CoSi's and CuAl2's within 3%. A finer mesh moved most tested bulks' by at most about 1%. In seven films, of Cu, Ru, Mo, NiAl, MoP, CoSi and NbAs, a cutoff of 600 eV, 5 Å more vacuum, denser k-points or a finer mesh for the bands moved r²SCAN's conductance by at most 1.1%, its excess energy by 0.4% and its work function by 0.03 eV (0.7%). ", "lab_check": "The conductance hasn't been checked against measurements. The work functions missed our check, on 24 clean faces of ten elements, in films of 1.5 nm or more, against Derry, Kern and Worth's recommended values (as arXiv:1902.07811 quotes them). On average r²SCAN's were 0.28 eV (5.9%) off, PBEsol's 0.20 eV (4.2%) and RPBE's 0.41 eV (8.7%), mostly too low, where our mark was 5%. Their changes between faces were 38 to 43% off, against a mark of 35%, though about 89% had the right sign.", "doubts": ["Some of these results are doubtful; see the notes after them."], "results": {"r²SCAN": {"ballistic_conductance_along": {"[001]": {"in_quanta_of_2e2_over_h_per_nm_of_width": 6.87, "per_area_of_the_cross_section_per_fOhm_m2": 0.484, "the_bulk's_per_fOhm_m2": 1.11, "over_the_bulk's": 0.434, "over_the_bare_film's": 0.516, "quanta_with_the_chemical_potential_shifted_by_eV": {"-0.2": 7.07, "-0.1": 7.05, "+0.1": 6.81, "+0.2": 7.06}, "conductivity_over_the_bulk's_if_all_states_had_one_lifetime": 0.263}, "[010]": {"in_quanta_of_2e2_over_h_per_nm_of_width": 6.6, "per_area_of_the_cross_section_per_fOhm_m2": 0.465, "the_bulk's_per_fOhm_m2": 0.928, "over_the_bulk's": 0.501, "over_the_bare_film's": 0.567, "quanta_with_the_chemical_potential_shifted_by_eV": {"-0.2": 7.35, "-0.1": 6.77, "+0.1": 7.05, "+0.2": 7.36}, "conductivity_over_the_bulk's_if_all_states_had_one_lifetime": 0.342}}, "density_of_states_at_the_chemical_potential_per_eV_and_atom_of_the_conductor": 0.267, "the_bulk's_density_of_states": 0.309, "mean_of_the_two_faces'_work_functions_eV": 4.46, "adsorption_energy_eV_per_atom": -4.38}, "PBEsol": {"lengths_scaled_by": 1.0025, "ballistic_conductance_along": {"[001]": {"in_quanta_of_2e2_over_h_per_nm_of_width": 7.33, "per_area_of_the_cross_section_per_fOhm_m2": 0.515, "the_bulk's_per_fOhm_m2": 1.14, "over_the_bulk's": 0.451, "over_the_bare_film's": 0.509, "quanta_with_the_chemical_potential_shifted_by_eV": {"-0.2": 7.61, "-0.1": 7.56, "+0.1": 7.1, "+0.2": 7.55}, "conductivity_over_the_bulk's_if_all_states_had_one_lifetime": 0.275}, "[010]": {"in_quanta_of_2e2_over_h_per_nm_of_width": 7.03, "per_area_of_the_cross_section_per_fOhm_m2": 0.494, "the_bulk's_per_fOhm_m2": 0.954, "over_the_bulk's": 0.518, "over_the_bare_film's": 0.553, "quanta_with_the_chemical_potential_shifted_by_eV": {"-0.2": 7.62, "-0.1": 7.2, "+0.1": 7.32, "+0.2": 7.75}, "conductivity_over_the_bulk's_if_all_states_had_one_lifetime": 0.352}}, "density_of_states_at_the_chemical_potential_per_eV_and_atom_of_the_conductor": 0.288, "the_bulk's_density_of_states": 0.327, "mean_of_the_two_faces'_work_functions_eV": 4.42, "adsorption_energy_eV_per_atom": -4.11}, "RPBE": {"lengths_scaled_by": 1.0202, "ballistic_conductance_along": {"[001]": {"in_quanta_of_2e2_over_h_per_nm_of_width": 7.43, "per_area_of_the_cross_section_per_fOhm_m2": 0.514, "the_bulk's_per_fOhm_m2": 1.13, "over_the_bulk's": 0.455, "over_the_bare_film's": 0.514, "quanta_with_the_chemical_potential_shifted_by_eV": {"-0.2": 7.82, "-0.1": 7.67, "+0.1": 7.26, "+0.2": 7.8}, "conductivity_over_the_bulk's_if_all_states_had_one_lifetime": 0.278}, "[010]": {"in_quanta_of_2e2_over_h_per_nm_of_width": 7.1, "per_area_of_the_cross_section_per_fOhm_m2": 0.491, "the_bulk's_per_fOhm_m2": 0.943, "over_the_bulk's": 0.52, "over_the_bare_film's": 0.557, "quanta_with_the_chemical_potential_shifted_by_eV": {"-0.2": 7.58, "-0.1": 7.16, "+0.1": 7.46, "+0.2": 7.72}, "conductivity_over_the_bulk's_if_all_states_had_one_lifetime": 0.352}}, "density_of_states_at_the_chemical_potential_per_eV_and_atom_of_the_conductor": 0.3, "the_bulk's_density_of_states": 0.335, "mean_of_the_two_faces'_work_functions_eV": 4.31, "adsorption_energy_eV_per_atom": -3.78}}, "agreement_on_the_conductance_per_area": {"[001]": {"range_across_methods_as_percent_of_their_mean": 6, "it_is": "below the bulk's in every method"}, "[010]": {"range_across_methods_as_percent_of_their_mean": 6, "it_is": "below the bulk's in every method"}}, "inside_the_film": {"about": "In r²SCAN. The shares of the conductance along [001] weigh each state by its projections on the atoms' spheres, which favour d orbitals.", "layers": 11, "spacings_of_the_top_layers_in_the_bulk_and_here_A": [[1.089, 1.022], [0.954, 1.148], [0.954, 1.026]], "the_cover": {"atoms_per_nm2": 3.5, "height_over_the_conductor's_highest_atom_A": -0.35, "bonds_within_1.25_times_its_shortest_A": {"Al": [1.83, 1.85, 1.87]}, "percent_of_the_conductance": 2.3}, "percent_of_the_conductance_by_layer_from_the_top": [["Al2", 3.7], ["Al2", 3.8], ["Cu2", 16.5], ["Al2", 6.3], ["Al2", 7.8], ["Cu2", 15.4], ["Al2", 7.3], ["Al2", 5.8], ["Cu2", 17.6], ["Al2", 7.1], ["Al2", 6.3]]}, "structure_in_r²SCAN": {"repeat_A": [[4.7938, 0.0, 0.0], [0.0, 5.995, 0.0]], "currents'_directions": {"[001]": [1.0, 0.0, 0.0], "[010]": [0.0, -1.0, 0.0]}, "atoms_A": [["Al", 4.831, 1.1, 7.686], ["Al", 2.366, 5.056, 7.698], ["Al", 2.406, 2.122, 8.502], ["Al", 4.788, 4.028, 8.462], ["Cu", 3.609, 6.072, 9.647], ["Cu", 5.997, 6.07, 9.709], ["Al", 2.411, 4.012, 10.502], ["Al", 4.815, 2.156, 10.483], ["Al", 4.81, 5.126, 11.676], ["Al", 2.417, 1.057, 11.644], ["Cu", 6.019, 3.073, 12.563], ["Cu", 3.62, 3.071, 12.546], ["Al", 4.819, 1.07, 13.603], ["Al", 2.403, 5.143, 13.521], ["Al", 2.436, 2.122, 14.637], ["Al", 4.813, 4.106, 14.51], ["Cu", 3.58, 6.012, 15.507], ["Cu", 5.972, 6.119, 15.693], ["Al", 2.236, 3.896, 16.65], ["Al", 4.404, 2.037, 16.847], ["Al", 4.727, 5.036, 17.66], ["Al", 2.48, 0.367, 17.881], ["O", 0.683, 3.353, 17.533]]}, "notes_on_the_results": {"doubts": ["An atom moved by 0.6 Å from the bare film, so this has partly rebuilt itself, and may no longer have the named faces or the crystal's packing."]}, "run_times": ["r²SCAN relaxation of a bulk crystal, in VASP, 4 runs (1 to 6 atoms): 12 to 274 s each on 16 vCPUs (AMD EPYC).", "r²SCAN bands of a bulk crystal, in VASP (6 atoms): 454 s on 32 vCPUs (AMD EPYC).", "PBEsol relaxation of a bulk crystal, in VASP, 4 runs (1 to 6 atoms): 6 to 126 s each on 16 vCPUs (AMD EPYC).", "PBEsol bands of a bulk crystal, in VASP (6 atoms): 163 s on 32 vCPUs (AMD EPYC).", "RPBE relaxation of a bulk crystal, in VASP, 4 runs (1 to 6 atoms): 6 to 134 s each on 16 vCPUs (AMD EPYC).", "RPBE bands of a bulk crystal, in VASP (6 atoms): 176 s on 32 vCPUs (Intel Xeon).", "PBEsol relaxation of a film, in VASP, 10 runs (22 to 23 atoms): 206 to 1,457 s each on 32 vCPUs (AMD EPYC, Intel Xeon).", "r²SCAN relaxation of a film, in VASP, 3 runs (22 to 23 atoms): 525 to 3,943 s each on 32 vCPUs (AMD EPYC, Intel Xeon).", "r²SCAN single point of a film, in VASP, 7 runs (22 to 23 atoms): 546 to 1,693 s each on 32 vCPUs (AMD EPYC, Intel Xeon).", "r²SCAN bands of a film, in VASP, 2 runs (22 to 23 atoms): 1,204 to 3,589 s each on 32 vCPUs (AMD EPYC).", "r²SCAN single point of a bulk crystal, in VASP, 2 runs (1 to 6 atoms): 20 to 670 s each on 16 vCPUs (AMD EPYC, Intel Xeon).", "PBEsol bands of a film, in VASP, 2 runs (22 to 23 atoms): 561 to 2,134 s each on 32 vCPUs (AMD EPYC, Intel Xeon).", "PBEsol single point of a bulk crystal, in VASP, 2 runs (1 to 6 atoms): 5 to 186 s each on 16 vCPUs (AMD EPYC, Intel Xeon).", "RPBE bands of a film, in VASP, 2 runs (22 to 23 atoms): 762 to 3,001 s each on 32 vCPUs (AMD EPYC, Intel Xeon).", "RPBE single point of a bulk crystal, in VASP, 2 runs (1 to 6 atoms): 37 to 221 s each on 16 vCPUs (AMD EPYC).", "PBEsol relaxation of a film, in VASP, which ended unfinished, 3 runs (23 atoms): 1,739 to 3,379 s each on 32 vCPUs (AMD EPYC, Intel Xeon).", "r²SCAN relaxation of a molecule, in VASP, 2 runs (2 atoms): 24 to 63 s each on 16 vCPUs (AMD EPYC).", "r²SCAN single point of a molecule, in VASP (2 atoms): 34 s on 16 vCPUs (AMD EPYC).", "PBEsol single point of a film, in VASP (22 atoms): 187 s on 32 vCPUs (AMD EPYC).", "PBEsol relaxation of a molecule, in VASP, 2 runs (2 atoms): 14 to 30 s each on 16 vCPUs (AMD EPYC).", "PBEsol single point of a molecule, in VASP (2 atoms): 14 s on 16 vCPUs (AMD EPYC).", "RPBE single point of a film, in VASP (22 atoms): 163 s on 32 vCPUs (AMD EPYC).", "RPBE relaxation of a molecule, in VASP, 2 runs (2 atoms): 17 to 28 s each on 16 vCPUs (AMD EPYC).", "RPBE single point of a molecule, in VASP (2 atoms): 13 s on 16 vCPUs (AMD EPYC)."]}